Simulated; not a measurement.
{"material": "R-3m PtCoO₂(01-12) on Pm-3m FeCo(110)", "family": "joints between two conductors", "design": {"substrate": "FeCo", "film": "PtCoO2", "fit": 1}, "method": "One abrupt interface between two stoichiometric slabs in vacuum, at 0 K, with the film strained to the substrate. Indices are on the axes of each space group's standard setting. Each crystal was relaxed beforehand in r²SCAN+rVV10 in VASP. The learned potential PET-MAD ranked its faces and endings, and with D3 chose the arrangement, and but for magnetic metals and some other magnets set the film's thinning and inner displacements and each slab's far face, which DFT holds as they are. r²SCAN+rVV10 in our DFT code (PAW, 480 eV, dipole correction) relaxed up to 6 Å on each side of the interface, and the same atoms of each slab alone, for up to three pairs of endings. The values are those of the pair with the highest work of separation less the cost of its two cuts, which is the potential's less what the bare slabs gain in DFT.", "check_against_measurements": {"summary": "The works were compared with published values for 30 pairs. The 6 pairs of solid elements, whose values rest on estimated surface energies, were 0.27 J/m² off (root mean square), but the 24 of a metal on a carbide, nitride or boride, mostly measured as liquid drops and then raised by 28% (the median by which the solid metals' calculated surface energies exceed their liquids' measured surface tensions), were 1.3 J/m² too high on average, and their differences hardly beat predicting none (1.15 against 1.26 J/m²). The work functions of 41 faces, nearly all of elements, were 0.31 eV off, and 0.11 eV too low on average. Works between other compounds, and the distance, are unchecked. About a fifth of the library was added after this comparison: most of its magnets, ordered alloys and semimetals, every crystal of over 24 atoms, and those with Pr, Nd or a noble gas.", "properties": {"work of separation": {"bar": "missed, with an error in a change of 1.18 J/m², against a bar of 0.45 and 1.44 for predicting no change", "least_change_taken_as_resolved": "1.45 J/m²"}, "contact potential": {"bar": "missed, with an error in a change of 0.41 eV, against a bar of 0.30 and 0.82 for predicting no change", "least_change_taken_as_resolved": "0.45 eV"}}}, "warnings": ["Nothing tests how far the two crystals would react in time, or whether this interface could be grown. Other faces, endings or oxygen contents can give very different values."], "substrate": {"formula": "FeCo", "space_group": "Pm-3m", "lattice_lengths_A": [2.828, 2.828, 2.828], "face": "(110)", "cells_in_the_ending": 1, "outer_planes_before_relaxing": "FeCo, FeCo at 2.0 Å", "on_the_relaxed_bare_face": "each element's outermost atom lies at a depth of 0.0 Å for Fe and 0.1 Å for Co", "bare_work_function_eV": 5.03}, "film": {"formula": "PtCoO2", "space_group": "R-3m", "lattice_lengths_A": [2.815, 2.815, 17.819], "face": "(01-12)", "cells_in_the_ending": 1, "outer_planes_before_relaxing": "O, PtCo at 0.5 Å, O at 1.1 Å, O at 2.4 Å", "on_the_relaxed_bare_face": "each element's outermost atom lies at a depth of 0.0 Å for O, 0.6 Å for Co and 0.6 Å for Pt", "note": "The lattice lengths are the unstrained crystal's, and the bare levels the strained film's.", "bare_work_function_eV": 5.18}, "fit": "2 cells of PtCoO₂(01-12) on 3 of FeCo(110), with [2-1-10] along [001], in 33.9 Å² and 76 atoms; the film is strained by +0.4% and −2.6% in the plane and +1.2% along its normal", "values": {"work_of_separation_J_per_m2": 3.1, "shortest_distance_across_A": 1.94, "contact_potential_eV": 0.15}, "standard_errors": {}, "definitions": {"work_of_separation_J_per_m2": "The energy to part the interface into two relaxed slabs, with the film still strained.", "shortest_distance_across_A": "The shortest distance between an atom of the substrate and one of the film.", "contact_potential_eV": "The film's work function less the substrate's, on the bare faces that join."}, "search": ["the learned potential PET-MAD, with D3's dispersion, relaxed 32 placings, and has a work of separation of 3.64 J/m² for this one", "FeCo ends, before relaxing and in one cell of its face, in FeCo, FeCo at 2.0 Å", "PtCoO₂ ends, before relaxing and in one cell of its face, in O, PtCo at 0.5 Å, O at 1.1 Å, O at 2.4 Å", "the potential has no spin, and was given Cr in place of Fe and Ni in place of Co", "in the search, ferromagnetic FeCo kept its bulk's structure throughout"], "other_endings": [], "bonding": "shortest distance across 1.94 Å (O–Fe, the film's atom first); contacts within 1.17 times their covalent radii and 0.7 Å of both atoms' shortest: O–Fe 5.9 per nm² at 1.94–1.96 Å, Co–Co 5.9 per nm² at 2.49–2.81 Å, Pt–Fe 5.9 per nm² at 2.57–2.61 Å, Co–Fe 5.9 per nm² at 2.59–2.61 Å, Pt–Co 11.8 per nm² at 2.83–2.88 Å", "structure": {"cell_A": [[2.828, 0.0, 0.0], [0.0, 11.998, 0.0], [0.0, 0.0, 35.84]], "symbols": "Fe Co Fe Co Fe Co Fe Co Fe Co Fe Co Fe Co Fe Co Fe Co Fe Co Fe Co Fe Co Fe Co Fe Co Fe Co Fe Co Fe Co Fe Co O Co Pt O O Co Pt O O Co Pt O O Co Pt O O Co Pt O O Co Pt O O Co Pt O O Co Pt O O Co Pt O O Co Pt O", "substrate_atoms": 36, "positions_from_the_learned_potential_A": [[0.0, 2.0, 6.76], [1.41, 0.0, 6.76], [0.0, 0.0, 8.76], [1.41, 2.0, 8.76], [0.0, 2.0, 10.76], [1.41, 0.0, 10.76], [0.0, 0.0, 12.76], [1.41, 2.0, 12.76], [0.0, 2.0, 14.76], [1.41, 0.0, 14.76], [0.0, 0.0, 16.76], [1.41, 2.0, 16.76], [0.0, 6.0, 6.76], [1.41, 4.0, 6.76], [0.0, 4.0, 8.76], [1.41, 6.0, 8.76], [0.0, 6.0, 10.76], [1.41, 4.0, 10.76], [0.0, 4.0, 12.76], [1.41, 6.0, 12.76], [0.0, 6.0, 14.76], [1.41, 4.0, 14.76], [0.0, 4.0, 16.76], [1.41, 6.0, 16.76], [0.0, 10.0, 6.76], [1.41, 8.0, 6.76], [0.0, 8.0, 8.76], [1.41, 10.0, 8.76], [0.0, 10.0, 10.76], [1.41, 8.0, 10.76], [0.0, 8.0, 12.76], [1.41, 10.0, 12.76], [0.0, 10.0, 14.76], [1.41, 8.0, 14.76], [0.0, 8.0, 16.76], [1.41, 10.0, 16.76], [0.01, 11.35, 29.08], [1.42, 10.31, 28.52], [0.01, 1.2, 28.47], [0.01, 9.13, 28.01], [1.42, 10.76, 26.72], [0.01, 9.66, 26.18], [1.42, 0.66, 26.14], [1.42, 8.56, 25.61], [0.01, 10.2, 24.36], [1.42, 9.09, 23.81], [0.01, 0.09, 23.81], [0.01, 7.99, 23.25], [1.42, 9.62, 22.01], [0.01, 8.51, 21.44], [1.42, 11.53, 21.48], [1.43, 1.42, 20.91], [0.01, 9.07, 19.66], [1.43, 1.96, 19.03], [0.01, 10.94, 19.12], [0.01, 0.82, 18.51], [0.01, 5.35, 29.08], [1.42, 4.31, 28.52], [0.01, 7.2, 28.47], [0.01, 3.13, 28.01], [1.42, 4.76, 26.72], [0.01, 3.66, 26.18], [1.42, 6.66, 26.14], [1.42, 2.56, 25.61], [0.01, 4.2, 24.36], [1.42, 3.09, 23.81], [0.01, 6.09, 23.81], [0.01, 1.99, 23.25], [1.43, 3.64, 22.0], [0.01, 2.53, 21.44], [1.42, 5.53, 21.44], [1.43, 7.42, 20.86], [0.01, 3.08, 19.59], [1.43, 8.06, 18.98], [0.01, 5.0, 19.0], [0.01, 6.99, 18.39]], "relaxed_positions_A": [[0.0, 2.0, 6.76], [1.41, 0.0, 6.76], [0.0, 0.0, 8.76], [1.41, 2.0, 8.76], [0.0, 2.0, 10.76], [1.41, 0.0, 10.76], [0.0, -0.02, 12.75], [1.41, 2.0, 12.71], [-0.0, 1.99, 14.67], [1.41, -0.02, 14.74], [0.0, 0.08, 16.76], [1.41, 2.03, 16.5], [0.0, 6.0, 6.76], [1.41, 4.0, 6.76], [0.0, 4.0, 8.76], [1.41, 6.0, 8.76], [0.0, 6.0, 10.76], [1.41, 4.0, 10.76], [-0.0, 4.01, 12.75], [1.41, 6.01, 12.78], [-0.0, 5.99, 14.82], [1.41, 4.0, 14.73], [-0.0, 3.91, 16.79], [1.41, 5.89, 16.76], [0.0, 10.0, 6.76], [1.41, 8.0, 6.76], [0.0, 8.0, 8.76], [1.41, 10.0, 8.76], [0.0, 10.0, 10.76], [1.41, 8.0, 10.76], [0.0, 8.0, 12.78], [1.41, 9.99, 12.79], [0.0, 10.0, 14.85], [1.41, 8.0, 14.79], [0.0, 8.03, 16.77], [1.42, 10.02, 16.86], [0.01, 11.41, 29.08], [1.43, 10.37, 28.52], [0.01, 1.26, 28.47], [0.01, 9.19, 28.01], [1.43, 10.82, 26.72], [0.01, 9.71, 26.18], [1.43, 0.72, 26.14], [1.43, 8.62, 25.61], [0.01, 10.25, 24.36], [1.43, 9.15, 23.81], [0.01, 0.15, 23.81], [0.01, 8.04, 23.26], [1.43, 9.69, 22.01], [0.01, 8.57, 21.44], [1.43, 11.59, 21.48], [1.43, 1.48, 20.89], [0.01, 9.13, 19.66], [1.42, 2.07, 18.99], [0.01, 11.02, 19.15], [0.01, 0.93, 18.5], [0.01, 5.41, 29.08], [1.43, 4.37, 28.52], [0.01, 7.26, 28.47], [0.01, 3.19, 28.01], [1.43, 4.82, 26.72], [0.01, 3.71, 26.18], [1.43, 6.72, 26.14], [1.43, 2.62, 25.61], [0.01, 4.26, 24.36], [1.43, 3.15, 23.81], [0.01, 6.15, 23.81], [0.01, 2.04, 23.25], [1.43, 3.68, 22.0], [0.01, 2.58, 21.43], [1.43, 5.59, 21.48], [1.43, 7.47, 20.9], [0.01, 3.16, 19.62], [1.43, 8.13, 18.95], [0.01, 5.08, 19.08], [0.02, 6.99, 18.42]], "largest_force_eV_per_A": 0.037}, "run_times": ["structure search with the learned potential PET-MAD and D3 (76 atoms): 161 s on 16 vCPUs (AMD EPYC).", "r²SCAN+rVV10 relaxation of a slab in our DFT code, 3 runs (36 to 76 atoms): 40 to 1,884 s each on 16 vCPUs (AMD EPYC).", "r²SCAN+rVV10 single point of a slab in our DFT code, 3 runs (36 to 76 atoms): 46 to 1,329 s each on 16 vCPUs (AMD EPYC, Intel Xeon)."]}